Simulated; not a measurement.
{"what": "Modifying a surface, as before an etch: OH replaced by F, on a rearranged form of amorphous Al₂O₃ with OH", "coverage": "2 exchanges in the cell, which is 1.8 per nm²", "series": "The coverage changes, through 1, 2, 4 and 6 in the cell.", "method": "Plane-wave PAW DFT in our DFT code, with a smooth cutoff centred on 570 eV, a Γ-centred 2×2 mesh, a dipole correction, and Gaussian smearing of 0.02 eV, extrapolated to zero. Slabs and gases were relaxed in r²SCAN+rVV10. RPBE, rev-vdW-DF2 and HSE06 are single points on the r²SCAN+rVV10 structures and lattice, and of those only rev-vdW-DF2 has dispersion. The cell keeps the untreated lattice, so a modified layer can be strained. Energies have no zero-point, thermal or spin–orbit terms, and none is a barrier. Each slab's energy had a search for lower electronic states, spin-polarised ones included (a lighter one in HSE06). Each gas is the lowest of a few shapes, in each functional's own lowest spin, which needn't be the measured ground state.", "starting_surface": "Al₃₆H₁₄O₆₁, over 110.9 Å². The slab was cut from a glass that the learned potential PET-MAD-S 1.6 quenched from the melt, and that r²SCAN+rVV10 relaxed to zero stress. Its lower part is held, and carries three split water molecules. That potential placed the water, and annealed the slab, and r²SCAN+rVV10 then chose among several forms. This is one patch of 1.1 nm² of one glass, whose sites differ from each other and from other patches'. All that, and any count in its name, describes the surface as it was first made. A further search with nothing added, on learned potentials and then in DFT, found a rearranged form, which is the start here. Its energy against the first, in eV a cell, is -0.96 in r²SCAN+rVV10, -0.97 in RPBE and -1.06 in rev-vdW-DF2. Back bonds broken: 7 Al–O. New ones: 8 Al–O. It has 2 fewer OH and 1 more H₂O. Some H has gone into the slab, down to 3.5 Å under the first form's top cation. Atoms other than H, N, O, S and halogens that lie over 1.2 Å from the first places that they best match: 1 Al (up to 1.3 Å). A real surface needn't have this form.", "search": "Basin hopping with short anneals, on the learned potentials PET-MAD-XS and PET-MAD-S (1.6), which have no spin, tried 4,639 structures, with the added atoms on the surface, in its bonds and beneath it. The lowest from a search that began on the surface as it was first made was a start and a candidate too. The lowest structures with other added elements were also tried here, first on a learned potential. The surface's own atoms could move, but none was added or lost beyond the exchange, which fixes only the net composition. A structure didn't count if a molecule had come off (but for a hydride that hydrogen bonds hold), if two like added atoms had bonded, if one lay among the held atoms, or if it stood over 6 Å above the starting top. DFT calculated 17 of them and relaxed 16, with PET-MAD-S choosing the optimiser's steps. The lowest in this cell needn't be the real surface's form, nor one that it can reach.", "known_errors": "This surface's values haven't been checked against measurements. On elemental metals, r²SCAN+rVV10 overbound 14 measured adatoms by a mean 12% of their bonds (0.41 eV), and RPBE erred by 5%. Against nine measured enthalpies of reactions among main-group gases, the bare electronic energies were off by a mean 2% (0.16 eV) in r²SCAN+rVV10, 8% in RPBE, 5% in rev-vdW-DF2 and 2% in HSE06. Against four of tungsten's fluorides, which also lack spin–orbit coupling, r²SCAN+rVV10 overbound by a mean 7% (0.9 eV). Removal energies haven't been checked against measurements, and aren't etch rates. They can jump by several eV between coverages, with how well the hole heals. Of about 1,600 whose remaining atoms another calculation also reached, a fifth were over 10% lower with the rest in its lowest known form. RPBE's removal energies can be far below the others'. In one test each on Si, TiN and HfO₂, relaxing the slabs in RPBE at its own volume raised them by 1, 5 and 19% (up to 0.65 eV), which closed under a fifth of that difference. A second search, twice as hard and from another seed, ended over 0.05 eV a cell above or below the first in 3 of 78 plain overlayers, and in 33 of 76 rebuilt layers. Those 33 differed by a median 3% of the mean reaction energy (0.04 eV), and four by over 10%. On the same structures and one k-point, VASP differed from our DFT code by a mean 0.7% in both 173 reaction energies (0.01 eV) and 100 removal energies (0.03 eV).", "lowest_structure_in_r²SCAN+rVV10": "The added atoms lie on the surface, and break none of its back bonds.", "reaction_energies_eV (negative is downhill)": [{"reaction": "OH(surface) + HF(g) → F(surface) + H₂O(g)", "mean_from_the_starting_surface": {"r²SCAN+rVV10": -0.52, "RPBE": -0.57, "rev-vdW-DF2": -0.49, "HSE06": -0.53}, "methods_on_its_sign": "they agree", "mean_from_1_to_2_in_the_cell": {"r²SCAN+rVV10": -0.36, "RPBE": -0.3, "rev-vdW-DF2": -0.34, "HSE06": -0.24}}, {"reaction": "OH(surface) + 1/2 F₂(g) → F(surface) + 1/2 O₂(g) + 1/2 H₂(g)", "mean_from_the_starting_surface": {"r²SCAN+rVV10": -0.84, "RPBE": -0.91, "rev-vdW-DF2": -0.78, "HSE06": -0.82}, "methods_on_its_sign": "they agree"}], "the_modified_layer": {"about": "All in r²SCAN+rVV10, as means over each group. For the surface's own atoms, two numbers are the values before and after the modification. Bonds are judged by distance. A back bond joins two of the starting surface's atoms, other than H and terminal groups, and counts as broken once it's 25% longer or another atom has gone into it. ICOHP (more negative for a stronger covalent bond, and not a bond energy) and the bond order ICOBI come from our DFT code's own, still provisional projection, and compare only between bonds of the same elements. Bader's charges are left out where their basins are in doubt. Löwdin's depend on the projection, and show only trends.", "added_atoms": [{"atoms": "2 F, bonded to 1 Al", "height_over_those_Å": 1.26, "Bader_charge_e": -0.88, "Löwdin_charge_e": -0.54, "F–Al": {"length_Å": 1.68, "ICOHP_eV": -7.33, "ICOBI": 0.58}}], "lowest_and_highest_added_atom_over_the_starting_top_Å": [-1.04, -0.42], "mean_distance_to_the_nearest_like_added_atom_Å": {"F": 3.42}, "the_surface's_atoms": [{"atoms": "2 Al, bonded to 1 F of the added atoms", "rise_Å": -0.01, "Bader_charge_e": [2.58, 2.59], "change_of_Löwdin_charge_e": 0.07, "back_bonds_an_atom": {"before": 3.0, "kept": 3.0}, "kept_back_bonds": {"to": "O", "length_Å": [1.795, 1.791], "ICOHP_eV": [-5.83, -5.85], "ICOBI": [0.556, 0.558]}}], "broken_back_bonds_in_the_cell": 0}, "levels_eV": {"about": "The edges are the highest filled and lowest empty levels on the mesh, from the vacuum over the top face. The whole slab's are often states of its untreated back, so the upper half's take only levels with a third or more of their weight above about the starting slab's middle, and can jump by 1 eV or more as a level crosses that share. They are a thin slab's, which may be surface states, and aren't the bulk's ionisation energy or electron affinity.", "edges": {"r²SCAN+rVV10": {"before": {"whole_slab": [-5.89, -1.68], "upper_half": [-5.89, -1.68]}, "after": {"whole_slab": [-6.4, -2.15], "upper_half": [-6.4, -2.15]}}, "HSE06": {"before": {"whole_slab": [-6.72, -1.47], "upper_half": [-6.72, -1.47]}, "after": {"whole_slab": [-7.24, -1.92], "upper_half": [-7.24, -1.92]}}}, "rise_of_the_vacuum_level_over_the_held_atoms'_potential": {"r²SCAN+rVV10": 0.51, "RPBE": 0.5, "rev-vdW-DF2": 0.5, "HSE06": 0.52}}, "other_structures": {"others_that_r²SCAN+rVV10_relaxed_to_within_0.01_to_0.2_eV_a_cell": 5, "some_with_other_sites_or_bonds (which needn't be the next lowest)": [{"r²SCAN+rVV10_energy_above_this_one_eV_a_cell": 0.02, "added_atoms": "2 F bonded to 1 Al. Broken bonds of the surface's own: 3. New ones: 4."}]}, "structure": {"about": "Relaxed in r²SCAN+rVV10, in Cartesian Å, and without its 72 deepest atoms.", "cell": [[10.363, 0.0, 0.0], [-0.074, 10.699, 0.0], [0.0, 0.0, 31.0]], "added": ["F 9.71 2.16 13.27", "F 8.26 9.79 12.65"], "others": ["H 9.09 5.04 12.87", "H 0.75 1.50 12.55", "O 8.39 4.53 12.45", "H 8.58 7.76 12.28", "Al 8.76 2.84 12.06", "O 8.84 6.94 11.83", "H 1.92 0.68 11.79", "O 1.27 1.40 11.73", "O 7.40 1.76 11.72", "Al 7.98 0.07 11.33", "H 0.47 9.16 11.21", "O 3.53 9.74 11.16", "Al 7.60 5.67 11.14", "O 0.87 8.30 11.03", "O 6.26 4.43 11.03", "O 3.40 6.74 10.86", "O 6.31 6.91 10.82", "O 4.67 1.74 10.70", "O 0.65 5.62 10.69", "O 3.62 4.25 10.69", "Al 2.69 8.33 10.66", "Al 6.20 2.70 10.64", "O 6.42 9.96 10.63", "O 9.60 2.92 10.54", "Al 4.76 10.69 10.43", "Al 4.96 5.63 10.41", "O 9.51 0.15 10.37", "Al 2.33 5.35 10.29", "Al 9.89 7.12 10.28", "Al 6.81 8.32 9.90", "Al 0.44 1.64 9.89", "Al 3.19 2.66 9.82", "O 8.69 5.62 9.68", "Al 10.24 4.35 9.68", "O 8.56 8.47 9.66"]}, "run_times": ["r²SCAN+rVV10 relaxation of the starting surface in our DFT code, with other functionals' single points, 2 runs (111 atoms): 386 to 789 s each on 16 vCPUs (AMD EPYC, Intel Xeon).", "r²SCAN+rVV10 relaxations of a gas in our DFT code, with other functionals' single points, 5 runs (2 to 3 atoms): 29 to 1,851 s each on 8 vCPUs (AMD EPYC).", "r²SCAN+rVV10 relaxations with the treatment undone, in our DFT code (111 atoms): 405 s on 16 vCPUs (Intel Xeon 6975P-C).", "HSE06 single points in our DFT code, from r²SCAN+rVV10's states, 2 runs (109 to 111 atoms): 497 to 566 s each on 32 vCPUs (AMD EPYC, Intel Xeon).", "basin hopping on the learned potentials PET-MAD-XS and PET-MAD-S (1.6), 2 runs (109 atoms): 1,614 to 1,951 s each on 16 vCPUs (AMD EPYC).", "r²SCAN+rVV10 relaxations of a coverage's candidates in our DFT code, with other functionals' single points (109 atoms): 2,438 s on 16 vCPUs (Intel Xeon).", "relaxations with a learned potential, and not DFT (109 atoms): 2 s on one shared H100.", "a look for atoms to remove, on the learned potential PET-MAD-S (1.6): 1 s on 16 vCPUs (AMD EPYC)."]}